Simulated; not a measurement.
{"material": "amorphous Si₃₃Se₆₇", "family": "selector and phase-change alloys", "design": {"base": "Se", "second": "Si", "second_percent": 33, "third": null, "third_percent": 0, "fourth": null, "fourth_percent": 0}, "nominal_atomic_percent": {"Se": 67.0, "Si": 33.0}, "method": "One cell of this glass, which learned potentials quenched from the melt and DFT then relaxed. One cell's values scatter about the glass's. The melts were cooled under a load, which was chosen to bring six trial glasses near their measured densities. So fast a quench leaves more disorder than a real glass has, and the composition may really crystallise or unmix. VASP then calculated the cells in r²SCAN+rVV10 at one k-point, without spin. A cell counts as relaxed if no force is over 0.15 eV/Å. A learned potential proposes how the ions follow a strain or a field, and directions in which it slides are pinned. That can leave one cell's modulus a fifth too high. The moduli are Voigt's averages, an upper bound. Neighbours are counted within 0.4 Å of the sum of their covalent radii but not across four-membered rings, and their means are over the atoms. The mean bond length averages each kind of bond's median. The formation energy is from the elements' crystals and molecules, whose runs had their own cutoff and k-meshes, with no correction. The electrons' responses are plain r²SCAN's. The spectrum is of independent electrons on a finer mesh, with the empty bands raised by HSE06's shift. Tauc's line is fitted where α is 100,000 to 400,000 per cm. The index is at 1550 nm, from that spectrum alone. The index leaves out the defects' absorption, below the Tauc gap or under 0.25 eV in r²SCAN. A nearly gapless cell's index can be a fifth from the others'.", "check_against_measurements": {"summary": "Against measurements on chalcogenide films and glasses, this method's mean error, and its root-mean-square error in a change, were: density 3% low and 4% (32 cases, and 1 with no value); Young's modulus 14% low and 20% (32 cases); index 7% high and 11% (18 cases); dielectric constant κ 4% high and 24% (8 cases, and 2 with no value); Tauc gap 22% low and 29% (27 cases). Over amorphous materials of all sorts, they were 1% high and 2% for 50 bond lengths, and 1% high and 13% for 53 coordination numbers. Between like materials the Tauc gap did no better than predicting no change. There were too few cases to judge dielectric constant κ. No formation energy or thermal conductivity was compared.", "properties": {"density": {"bar": "met", "least_change_taken_as_resolved": "10%"}, "Young's modulus": {"bar": "missed, with an error in a change of 20%, against a bar of 13% and 44% for predicting no change", "least_change_taken_as_resolved": "22%"}, "refractive index": {"bar": "missed, with an error in a change of 11%, against a bar of 3.5% and 22% for predicting no change", "least_change_taken_as_resolved": "13%"}, "mean bond length": {"bar": "missed, with an error in a change of 2.7% among films, against a bar of 2% and 22% for predicting no change", "least_change_taken_as_resolved": "4%"}, "mean coordination number": {"bar": "missed, with an error in a change of 13% (15% among films), against a bar of 10% and 69% for predicting no change", "least_change_taken_as_resolved": "17%"}}, "failed": {"Tauc gap, between like materials": "an error in a change of 29%, against a bar of 9% and 24% for predicting no change"}}, "atoms_in_the_cell": {"Se": 67, "Si": 33}, "density_g_per_cm3": 3.299, "mean_coordination": 2.66, "mean_bond_length_angstrom": 2.297, "formation_energy_ev_per_atom": -0.374, "static_dielectric_constant": 5.81, "refractive_index": 2.115, "tauc_gap_ev": 2.546, "electronic_dielectric_constant": 4.582, "hse06_gap_between_levels_at_gamma_ev": 2.618, "failures": ["It gave no elastic constants. They came out unstable, which this method's noise can cause."], "structure_from_the_learned_potential": {"cubic_cell_side_angstrom": 14.495, "positions_angstrom": {"Se": [[1.481, 3.639, 10.315], [1.9, 9.989, 6.384], [3.404, 12.4, 3.659], [8.677, 8.936, 1.141], [4.092, 7.17, 7.205], [11.017, 10.584, 13.577], [5.665, 4.891, 5.226], [9.715, 9.849, 8.732], [5.643, 8.593, 9.863], [7.664, 1.435, 0.527], [4.13, 12.681, 7.257], [9.636, 12.297, 5.142], [7.511, 5.027, 12.804], [7.85, 6.941, 7.241], [10.216, 4.081, 7.124], [6.79, 10.169, 6.548], [4.164, 0.696, 9.271], [8.35, 1.482, 11.741], [4.556, 1.742, 11.393], [11.945, 10.331, 2.478], [4.406, 5.482, 11.775], [12.435, 12.77, 10.702], [0.96, 13.821, 5.903], [6.794, 10.313, 12.77], [14.005, 3.834, 6.894], [2.549, 0.09, 0.294], [6.521, 4.998, 1.368], [6.938, 12.38, 9.519], [13.437, 5.918, 9.995], [11.553, 1.132, 5.845], [13.005, 11.298, 5.717], [10.13, 13.052, 11.151], [7.106, 14.353, 4.082], [0.378, 6.922, 4.73], [4.74, 2.104, 2.915], [12.7, 14.033, 3.312], [8.216, 8.588, 11.947], [4.151, 10.071, 0.683], [0.171, 0.946, 11.981], [9.282, 12.805, 1.395], [13.265, 8.783, 7.684], [6.756, 10.768, 3.235], [13.407, 9.155, 11.397], [6.856, 4.054, 9.284], [0.321, 11.857, 13.373], [10.19, 8.62, 5.089], [2.747, 6.57, 1.632], [0.788, 11.778, 9.147], [1.674, 3.776, 3.8], [10.3, 3.918, 0.484], [11.142, 6.974, 13.357], [4.601, 8.641, 4.02], [1.095, 6.53, 12.974], [12.305, 4.309, 3.854], [2.015, 8.191, 9.703], [3.895, 11.731, 11.107], [10.383, 4.443, 11.006], [3.207, 4.01, 8.741], [8.604, 0.615, 8.125], [10.286, 7.679, 9.524], [11.858, 14.036, 14.167], [5.589, 13.357, 0.721], [11.665, 1.584, 9.556], [2.545, 3.399, 14.003], [8.432, 3.227, 3.66], [14.033, 2.146, 1.09], [1.012, 9.551, 2.55]], "Si": [[2.242, 5.968, 3.803], [1.374, 11.809, 2.71], [14.244, 12.649, 4.308], [9.771, 5.151, 13.105], [8.252, 3.478, 1.397], [12.006, 3.357, 5.89], [0.794, 9.613, 8.353], [13.457, 13.555, 12.622], [5.915, 10.716, 10.715], [0.9, 13.07, 0.736], [6.256, 0.59, 2.101], [1.886, 12.128, 7.175], [4.172, 6.612, 4.983], [10.127, 10.701, 1.157], [8.229, 3.674, 11.096], [1.077, 1.64, 13.991], [14.343, 4.704, 4.827], [11.127, 10.66, 4.567], [2.295, 4.74, 12.174], [10.428, 1.86, 7.662], [6.058, 8.302, 7.624], [4.842, 3.749, 10.34], [8.747, 8.997, 6.833], [12.517, 7.96, 9.656], [9.722, 8.72, 13.623], [3.138, 8.734, 2.255], [9.718, 0.591, 10.144], [4.964, 11.673, 2.129], [0.334, 7.406, 11.026], [8.205, 12.514, 3.37], [13.509, 14.425, 1.222], [6.245, 3.836, 3.305], [4.742, 13.023, 9.444]]}}, "structure_relaxed_by_dft": {"cubic_cell_side_angstrom": 14.627, "positions_angstrom": {"Se": [[1.524, 3.654, 10.381], [1.908, 10.076, 6.462], [3.375, 12.486, 3.691], [8.696, 9.056, 1.207], [4.22, 7.211, 7.23], [11.024, 10.609, 13.682], [5.849, 5.062, 5.121], [9.793, 10.007, 8.835], [5.681, 8.648, 9.929], [7.694, 1.388, 0.462], [4.067, 12.905, 7.33], [9.7, 12.417, 5.106], [7.581, 5.072, 12.842], [8.019, 7.024, 7.395], [10.424, 4.073, 7.247], [6.87, 10.199, 6.592], [4.182, 0.654, 9.429], [8.506, 1.529, 11.872], [4.656, 1.744, 11.524], [11.995, 10.475, 2.467], [4.461, 5.464, 11.882], [12.53, 12.856, 10.879], [0.949, 13.89, 5.947], [6.817, 10.439, 12.825], [14.238, 3.803, 6.985], [2.533, 0.114, 0.328], [6.57, 4.959, 1.228], [6.958, 12.449, 9.534], [13.515, 6.017, 10.104], [11.765, 1.114, 5.998], [13.094, 11.398, 5.705], [10.239, 13.192, 11.328], [7.236, 14.537, 4.051], [0.476, 6.951, 4.953], [4.826, 2.137, 2.952], [12.863, 14.239, 3.359], [8.115, 8.549, 12.198], [4.172, 10.165, 0.713], [0.167, 0.92, 12.098], [9.302, 12.902, 1.352], [13.361, 8.927, 7.789], [6.733, 10.946, 3.32], [13.614, 9.242, 11.519], [6.901, 4.054, 9.352], [0.306, 11.984, 13.557], [10.315, 8.738, 5.181], [2.696, 6.709, 1.706], [0.779, 11.855, 9.23], [1.745, 3.852, 3.858], [10.355, 3.834, 0.334], [11.122, 7.027, 13.52], [4.523, 8.816, 4.122], [1.156, 6.58, 13.024], [12.508, 4.333, 3.979], [2.024, 8.213, 9.707], [3.931, 11.774, 11.151], [10.426, 4.548, 11.008], [3.27, 4.022, 8.835], [8.771, 0.643, 8.262], [10.408, 7.887, 9.698], [11.975, 14.128, 14.334], [5.58, 13.491, 0.747], [11.836, 1.558, 9.727], [2.508, 3.423, 14.086], [8.533, 3.289, 3.55], [14.136, 2.159, 1.058], [0.989, 9.694, 2.577]], "Si": [[2.294, 6.057, 3.89], [1.338, 11.952, 2.739], [14.34, 12.771, 4.335], [9.84, 5.17, 13.148], [8.31, 3.441, 1.279], [12.216, 3.35, 6.007], [0.793, 9.685, 8.427], [13.575, 13.682, 12.782], [5.959, 10.781, 10.747], [0.895, 13.219, 0.764], [6.309, 0.602, 2.095], [1.871, 12.218, 7.253], [4.26, 6.708, 4.981], [10.164, 10.803, 1.144], [8.299, 3.698, 11.151], [1.062, 1.642, 14.1], [14.554, 4.732, 4.942], [11.198, 10.776, 4.571], [2.327, 4.765, 12.242], [10.628, 1.851, 7.809], [6.173, 8.342, 7.701], [4.899, 3.727, 10.439], [8.863, 9.096, 6.932], [12.65, 8.094, 9.769], [9.687, 8.764, 13.799], [3.121, 8.879, 2.31], [9.865, 0.6, 10.292], [4.953, 11.8, 2.146], [0.365, 7.465, 11.087], [8.246, 12.642, 3.344], [13.633, 14.566, 1.241], [6.335, 3.892, 3.231], [4.764, 13.108, 9.515]]}}, "run_times": ["melt and quench on a learned NEP in LAMMPS, and an anneal on PET-MAD-S 1.6, 6 runs (100 atoms): 668 to 1,056 s each on 4 vCPUs (AMD EPYC, Intel Xeon).", "r²SCAN+rVV10 relaxation in VASP, 6 runs (100 atoms): 309 to 1,628 s each on 16 vCPUs (AMD EPYC, Intel Xeon).", "r²SCAN response to a field in VASP, 4 runs (100 atoms): 985 to 1,423 s each on 16 vCPUs (AMD EPYC, Intel Xeon).", "r²SCAN+rVV10 force constants in VASP, 4 runs (100 atoms): 311 to 837 s each on 16 vCPUs (AMD EPYC, Intel Xeon).", "r²SCAN+rVV10 elastic constants in VASP, 4 runs (100 atoms): 772 to 1,144 s each on 16 vCPUs (Intel Xeon).", "HSE06 levels in VASP, 4 runs (100 atoms): 134 to 323 s each on 16 vCPUs (AMD EPYC, Intel Xeon).", "r²SCAN optical spectrum in VASP, 4 runs (100 atoms): 354 to 508 s each on 16 vCPUs (Intel Xeon).", "r²SCAN+rVV10 elastic constants in VASP, with no result, 2 runs: 882 to 1,124 s each on 16 vCPUs (AMD EPYC, Intel Xeon)."]}